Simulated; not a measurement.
{"formula": "ScNbAl4", "space_group": "F-43m", "property": "plasma frequency and Fermi velocity", "method": {"name": "r²SCAN", "program": "The DFT code and BoltzTraP2 26.3.1", "known_error": "In our tests on 28 metals, its plasma frequencies missed the measured ones by 13% in the median and were mostly too high, most of all in the magnets Fe and FeSn, at 1.7 and 2.6 times the measured."}, "notes": ["BoltzTraP2 interpolated the bands from 8436 irreducible k-points. The sums over the Fermi surface are at 300 K, without spin–orbit coupling. The plasma frequency is Drude's, unscreened. All electrons are taken to have one mean free path λ, which isn't calculated. Correlations that make electrons heavier are left out."], "caution": "Some of these results are doubtful; see the notes after them.", "values": {"plasma_frequency_eV": 0.65, "rms_fermi_velocity_1e5_m_per_s": 2.59, "resistivity_times_mean_free_path_1e-16_ohm_m2": 321}, "structure": {"cell": {"a": 7.374}, "sites": [["Sc", "4a", 0, 0, 0], ["Nb", "4c", 0.25, 0.25, 0.25], ["Al", "16e", 0.6247, 0.6247, 0.6247]], "relaxed_in": "r²SCAN", "starting_structure": "a calculated one from the Alexandria database"}, "ground_state": {"method": "r²SCAN", "program": "dft", "energy_above_hull_meV_per_atom": 25, "magnetic_order": "none"}, "notes_on_the_results": {"notes": ["On their own k-mesh, these sums have 0.041 states per eV and atom at the Fermi level.", "In this method it has few carriers, whose number rests on a slight overlap of the bands, so these figures are only rough.", "The remaining notes are on the crystal's structure and ground state.", "The ground state's bands, in r²SCAN, touch or overlap only slightly, and that functional can close a real gap."]}, "run_times": {"this_property": ["r²SCAN single point with band energies, 9 runs (6 atoms, 432 k-points): from 8 s (bands at 35 k-points) to 27 s (bands at 320 k-points) on 4 vCPUs (AMD EPYC), summing to 2.9 min.", "r²SCAN single point with band energies, 6 runs (6 atoms, 432 k-points): from 7 s (bands at 455 k-points) to 28 s (bands at 2,812 k-points) on 16 vCPUs (AMD EPYC), summing to 1.8 min.", "BoltzTraP2, band interpolation and Boltzmann transport, 6 runs (6 atoms, 5 bands): from 3 s (35 irreducible k-points) to 2.1 min (3,107 irreducible k-points) on 4 vCPUs (Intel Xeon), summing to 2.7 min.", "BoltzTraP2, band interpolation and Boltzmann transport (6 atoms, 5 bands, 8,436 irreducible k-points): 13 min on 32 vCPUs (Intel Xeon).", "Together these used 7.8 vCPU-hours."]}}